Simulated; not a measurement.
{"formula": "EuCrTeO6", "space_group": "P-31c", "property": "Mössbauer parameters", "of": {"nucleus": "151Eu"}, "method": {"name": "r²SCAN", "program": "dft", "known_error": "In our tests its isomer shifts missed 26 measured ones by 1.3 mm/s on average, of a range of 14."}, "notes": ["The parameters are for atoms at rest. Velocities are for the γ ray of 21.54 keV. The coupling is eQVzz, for the ground level's tabulated quadrupole moment Q of +903 mb (Stone, IAEA, INDC(NDS)-0833, 2021).", "The isomer shift is against EuF₃, from the density at the nucleus by a straight line that is fitted to the measured shifts of 26 sites. It spreads the shifts of Eu(II) about half as widely again as they are measured. For Eu(III) it has held only in oxides and a fluoride. Beside Cl and Br, r²SCAN left that ion partly divalent, and its shift 4 mm/s too low. We haven't compared this nucleus's calculated couplings with measured ones.", "Spin–orbit coupling is left out, which can move the gradients at and beside Eu and Te. In our tests it moved some heavy elements' by next to nothing, and Bi's in Bi₂Se₃ by over half.", "The gradients are those of the magnetic state, whose order, uneven filling of the orbitals or slight distortion can give a site a gradient or an asymmetry that the structure's symmetry forbids.", "The remaining notes are on the crystal's structure and ground state.", "r²SCAN puts Eu's filled 4f levels too high, which narrows the gap of a compound of divalent Eu or closes it, and its volume can be 5% too small. It also binds trivalent Eu too weakly, by about 0.6 eV for each Eu atom beyond its usual error, in our test against measurement.", "Beside the open 4f shell of trivalent Ce, Eu or Yb, the gap in r²SCAN usually opens at the 4f levels, and was 4 to 8 times too narrow in our tests on five oxides.", "r²SCAN can choose the wrong magnetic order, or give one to a crystal that really has none."], "caution": "The crystal's structure or ground state is in some doubt; see the notes after the results.", "structure": {"cell": {"a": 5.128, "c": 10.121}, "sites": [["Eu", "2b", 0, 0, 0], ["Cr", "2c", "1/3", "2/3", 0.25], ["Te", "2d", "2/3", "1/3", 0.25], ["O", "12i", 0.0053, 0.3721, 0.6438]], "relaxed_in": "r²SCAN", "starting_structure": "a calculated one from the Materials Project"}, "values": {"sites": {"Eu": {"isomer_shift_mm_per_s": -2.0, "quadrupole_coupling_mm_per_s": null}}}, "ground_state": {"method": "r²SCAN", "program": "dft", "energy_above_hull_meV_per_atom": 0, "magnetic_order": "ferromagnetic", "kind_of_order_is_decided_in_this_method": false}, "notes_on_the_results": {"notes": ["At Eu the calculation gives a quadrupole coupling eQVzz of −10.82 mm/s, from Vzz = −8.61 at 29° to its shortest bond (to O) and η = 0.69, with Vzz in 10²¹ V/m².", "No quadrupole coupling is given as a value, since the f shell isn't half full, and this calculation can't be relied on for which of its orbitals are filled.", "No hyperfine field is given, since in our tests at Eu and Gd its contact part was 3 to 8 times the whole measured field.", "The remaining notes are on the crystal's structure and ground state.", "Learned potentials relaxed some other structures of this formula and put them higher, and DFT didn't calculate them, so one may still be lower.", "Its Eu has a moment of about 6 μB, which marks it as trivalent, or nearly so. The real trivalent ion has no moment in its ground state, since its orbital moment, which is left out here, cancels its spin. r²SCAN also puts its one empty majority-spin 4f level at or just above the Fermi level, which closes any real gap or makes it far too narrow.", "The magnetic order is undecided, since the lowest states are too close to rank with confidence.", "A distortion to a lower symmetry strains the crystal by up to 0.3%, which is averaged out in the structure that is given."]}, "run_times": {"this_property": ["r²SCAN single point with electric field gradients (18 atoms, 882 k-points, spin-polarised): 16 min on 32 vCPUs (Intel Xeon).", "r²SCAN single point with electric field gradients (18 atoms, 384 k-points, spin-polarised): 16 min on 16 vCPUs (AMD EPYC).", "Together these used 13 vCPU-hours."]}}